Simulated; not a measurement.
{"formula": "NaBiSe2", "space_group": "R-3m", "property": "effective masses", "method": {"name": "r²SCAN+rVV10 without spin–orbit coupling or phonons, as the bare bands' conductivity masses, averaged over each edge's carriers at 300 K", "program": "The DFT code and BoltzTraP2 26.3.1", "known_error": "Without spin–orbit coupling, masses in compounds of Tl, Pb, Bi, Po or At can be far off, and in our tests on two lead chalcogenides were about four times the measured ones or more."}, "notes": ["A carrier's mass is the harmonic mean over directions.", "The distance to the next band is the least at one k-point, among the states within 0.1 eV of the edge.", "Spin–orbit coupling on its heavy atoms can change the masses markedly.", "Coordinates of k are in the reciprocal axes of the conventional cell.", "The remaining notes are on the crystal's structure and ground state.", "Without spin–orbit coupling, the gap in r²SCAN+rVV10 of a compound of Pb, Bi or Po can be far wider than the real one, as it is in PbTe and Bi₂Te₃.", "With spin–orbit coupling a gap in r²SCAN+rVV10 is usually too narrow, so it needn't be nearer the real one than the gap without."], "caution": "The crystal's structure or ground state is in some doubt; see the notes after the results.", "structure": {"cell": {"a": 4.177, "c": 20.964}, "sites": [["Na", "3a", 0, 0, 0], ["Bi", "3b", 0, 0, 0.5], ["Se", "6c", 0, 0, 0.2475]], "relaxed_in": "r²SCAN+rVV10", "starting_structure": "a calculated one from the Materials Project"}, "values": {"electron_mass_mₑ": 0.21, "electron_masses_by_direction_mₑ": {"in the ab plane": 0.15, "along c": 1.2}, "electron_density_of_states_mass_mₑ": 0.28, "effective_density_of_conduction_states_at_300_K_per_cm3": 3.8e+18, "conduction_bottom_at": "zone-boundary point k = (0, 0, 1.5)", "distance_to_the_next_conduction_band_eV": 1.22, "hole_mass_mₑ": 1.0, "hole_masses_by_direction_mₑ": {"in the ab plane": 0.82, "along c": 1.9}, "hole_density_of_states_mass_mₑ": 6.3, "effective_density_of_valence_states_at_300_K_per_cm3": 3.9e+20, "valence_top_at": "near k = (0.08, 0.04, 1.48)", "distance_to_the_next_valence_band_eV": 0.49}, "ground_state": {"method": "r²SCAN+rVV10", "program": "dft", "energy_above_hull_meV_per_atom": 0, "magnetic_order": "none"}, "notes_on_the_results": {"notes": ["The remaining notes are on the crystal's structure and ground state.", "Learned potentials relaxed some other structures of this formula and put them higher, and DFT didn't calculate them, so one may still be lower."]}, "run_times": {"this_property": ["r²SCAN+rVV10 single point with band energies, 7 runs (4 atoms, 108 k-points): from 4 s (bands at 1 k-point) to 9 s (bands at 276 k-points) on 4 vCPUs, summing to 46 s.", "BoltzTraP2, band interpolation and Boltzmann transport (4 atoms, 2 bands, 809 irreducible k-points): 38 s on 4 vCPUs (Intel Xeon).", "Together these used 5.6 vCPU-minutes."]}}